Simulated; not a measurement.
{"formula": "Rb2RuF6", "space_group": "P-3m1", "property": "altermagnetism and spin splitting", "method": {"name": "r²SCAN", "program": "dft", "known_error": "Its classing of a given order agreed with a second analysis for all 137 antiferromagnets in our tests, so it is as sure as the calculated order and structure."}, "notes": ["These values belong to the calculated collinear order, which may well not be the real one, and another order would have others.", "In the calculated order, spins are opposed in half of the Ru–Ru pairs at 4.79 Å and in 2/3 at 5.93 Å. The real crystal's pattern can be another.", "The remaining notes are on the crystal's structure and ground state.", "r²SCAN can choose the wrong magnetic order, or give one to a crystal that really has none."], "caution": "The crystal's structure or ground state is in some doubt; see the notes after the results.", "structure": {"cell": {"a": 5.929, "c": 4.787}, "sites": [["Rb", "2d", "1/3", "2/3", 0.2916], ["Ru", "1a", 0, 0, 0], ["F", "6i", 0.1561, 0.8439, 0.7757]], "relaxed_in": "r²SCAN", "starting_structure": "a calculated one, made by putting other elements into a structure from the Materials Project or the Crystallography Open Database and relaxing it with the learned potential PET-OMat"}, "values": {"is_altermagnet": false, "largest_spin_moment_within_a_sphere_μB": 1.18}, "ground_state": {"method": "r²SCAN", "program": "dft", "energy_above_hull_meV_per_atom": 0, "magnetic_order": "antiferromagnetic", "kind_of_order_is_decided_in_this_method": false}, "notes_on_the_results": {"notes": ["It isn't an altermagnet, since a translation takes one spin's atoms to the other's, which makes the two spins' bands the same at every k-point. None of the orders that were searched is one.", "The remaining notes are on the crystal's structure and ground state.", "The magnetic order is undecided, since the lowest states are too close to rank with confidence.", "The gap depends on the order: in r²SCAN and on the same k-points, another state, with a net moment of 2.0 μB per formula unit, has a gap that is 0.10 eV narrower.", "In its magnetic order, a distortion strains the crystal by up to 1.2% and shifts atoms by up to 0.04 Å, which is averaged out in the structure that is given.", "Without a U, the gap in r²SCAN of a compound with moments on an open d shell can be several times too narrow.", "The ground state leaves out spin–orbit coupling, which is strong on Ru, and can change or remove the moments, and with them the order and any gap."]}}